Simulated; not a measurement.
{"formula": "YSbO4", "space_group": "P2_1/c", "property": "Bader charges", "method": {"name": "r²SCAN, with Bader's analysis of the density", "program": "our DFT code", "known_error": "In our tests on over 100 crystals, our DFT code's and VASP's mean charges of an element differed by 0.01 e in the median, and by about 0.3 e at most, in perchlorates, where our DFT code's match a calculation with all the electrons."}, "notes": ["Sites are numbered by element in the order of the structure's list, and are given only where an element's atoms differ by 0.05 e or more.", "A Bader charge is not an oxidation state: in a salt it's usually smaller, and in an alloy it also counts how the atoms share the space.", "Our own script averages the atoms' charges, and gives any maximum of the density on a bond between two like atoms of a non-metal or metalloid to those atoms.", "The values leave out spin–orbit coupling.", "The remaining notes are on the crystal's structure and ground state.", "The gap in r²SCAN is typically 20 to 30% too narrow, by our tests."], "values": {"mean_charges_e": {"Y": 2.29, "Sb": 3.1, "O": -1.35}, "charges_of_unlike_sites_e": {"O1": -1.38, "O2": -1.38, "O3": -1.33, "O4": -1.3}, "mean_basin_volumes_Å3": {"Y": 12.3, "Sb": 9.0, "O": 13.4}}, "structure": {"cell": {"a": 7.585, "b": 5.345, "c": 7.482, "beta": 98.85}, "sites": [["Y", "4e", 0.1457, 0.2253, 0.3903], ["Sb", "4e", 0.3368, 0.7313, 0.1935], ["O", "4e", 0.1144, 0.5237, 0.1745], ["O", "4e", 0.1776, 0.0095, 0.1203], ["O", "4e", 0.3304, 0.6213, 0.9395], ["O", "4e", 0.4338, 0.0929, 0.8068]], "relaxed_in": "r²SCAN", "starting_structure": "a calculated one from the Alexandria database"}, "ground_state": {"method": "r²SCAN", "program": "our DFT code", "energy_above_hull_meV_per_atom": 0, "magnetic_order": "none"}, "run_times": {"this_property": ["Our DFT code, r²SCAN single point with Bader charges (24 atoms, 120 k-points): 12 s on 16 vCPUs (AMD EPYC)."]}}